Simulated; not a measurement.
{"formula": "Ti6AuSb", "space_group": "Pm-3", "property": "Mössbauer parameters", "of": {"nucleus": "197Au"}, "method": {"name": "r²SCAN", "program": "dft", "known_error": "Those of linear gold(I) were 11 to 38% too small, and those of square-planar gold(III) up to 1.9 mm/s off, most of all where the measured one is near zero. These runs use the DFT code's usual PAW data, as the ground state did."}, "notes": ["The hyperfine field rests on the calculated magnetic order, leaves out its orbital and dipolar parts, which can be as large, and isn't given as a value. It has hardly been tested at this nucleus, and may be several times off.", "Spin–orbit coupling is left out, which can move the gradients at and beside Au and Sb. In our tests it moved some heavy elements' by next to nothing, and Bi's in Bi₂Se₃ by over half.", "The gradients are those of the magnetic state, whose order, uneven filling of the orbitals or slight distortion can give a site a gradient or an asymmetry that the structure's symmetry forbids.", "The line was fitted to shifts from −1.47 to +2.45 mm/s, so one outside that range may be further off."], "caution": "The crystal's structure or ground state is in some doubt; see the notes after the results.", "structure": {"cell": {"a": 5.142}, "sites": [["Ti", "6f", 0.2431, 0, 0.5], ["Au", "1a", 0, 0, 0], ["Sb", "1b", 0.5, 0.5, 0.5]], "relaxed_in": "r²SCAN", "starting_structure": "a calculated one from the Open Quantum Materials Database"}, "values": {"sites": {"Au": {"isomer_shift_mm_per_s": null, "quadrupole_splitting_mm_per_s": -0.05, "Vzz_1e21_V_per_m2": -0.45, "asymmetry": 0, "Vzz_axis": "along ⟨111⟩", "contact_hyperfine_field_T": null}}}, "ground_state": {"method": "r²SCAN", "program": "dft", "energy_above_hull_meV_per_atom": 1, "magnetic_order": "antiferromagnetic", "kind_of_order_is_decided_in_this_method": false}, "notes_on_the_results": {"notes": ["The parameters are for atoms at rest. Velocities are for the γ ray of 77.3 keV. The splitting has the sign of eQVzz, for the ground level's tabulated quadrupole moment Q of +547 mb (Stone, IAEA, INDC(NDS)-0833, 2021).", "At Au the isomer shift comes out as +5.55 mm/s.", "At Au the calculation gives a contact hyperfine field of zero.", "By Löwdin's projections in the DFT code, Au's d orbitals hold 9.44 electrons, and dxy + dx²−y² − (dxz + dyz)/2 − dz² is 0.00, with z along the axis of Vzz. These counts move charge from anions to cations, so they compare only between sites with like neighbours, and to about 0.03 electron. A positive imbalance makes Vzz more positive, but uneven p orbitals, which aren't counted, often outweigh it.", "The isomer shift is against a source in Pt, from the density at the nucleus by a straight line that is fitted to the measured shifts of 12 sites. It misses those by nearly a fifth of their range, so the shift isn't given as a value.", "The structure's symmetry would allow no gradient at Au, but the magnetic order, or a distortion too slight to be shown, breaks that symmetry.", "The remaining notes are on the crystal's structure and ground state.", "The magnetic order is undecided, since the lowest states are too close to rank with confidence. Only some starts reach its moments, and DFT often gives such a metal moments that the real one lacks, so this one's may not be real."]}, "run_times": {"this_property": ["r²SCAN single point with electric field gradients (16 atoms, 9×9×9 k-mesh, spin-polarised): 16 min on 4 vCPUs (Intel Xeon).", "r²SCAN single point with electric field gradients on a coarser k-mesh as a check (16 atoms, 7×7×7 k-mesh, spin-polarised): 4.5 min on 4 vCPUs (Intel Xeon).", "r²SCAN single point (16 atoms, 7×7×7 k-mesh, spin-polarised): 50 s on 16 vCPUs (AMD EPYC).", "Together these used 94 vCPU-minutes."]}}